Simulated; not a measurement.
{"formula": "Mg8IrIn2", "space_group": "Immm", "property": "electric field gradients and quadrupole couplings", "method": {"name": "r²SCAN", "program": "dft", "known_error": "These runs use's own PAW data, which differ from the ground state's."}, "notes": ["The gradients are for atoms at rest. Vzz is the tensor's principal value of largest size. A coupling is the size of eQVzz/h, for the isotope's tabulated quadrupole moment Q (Stone, IAEA, INDC(NDS)-0833, 2021). A site's number counts its element's sites in the structure's order.", "Spin–orbit coupling is left out, which can move the gradients at and beside Ir and In. In our tests it moved some heavy elements' by next to nothing, and Bi's in Bi₂Se₃ by over half."], "caution": "Some of these results are doubtful; see the notes after them.", "structure": {"cell": {"a": 4.729, "b": 6.862, "c": 14.25}, "sites": [["Mg", "4g", 0, 0.228, 0], ["Mg", "4i", 0, 0, 0.176], ["Mg", "8l", 0, 0.2399, 0.3658], ["Ir", "2b", 0, 0.5, 0.5], ["In", "4j", 0.5, 0, 0.319]], "relaxed_in": "r²SCAN", "starting_structure": "a calculated one from the Alexandria database"}, "values": {"sites": {"Mg1": {"Vzz_1e21_V_per_m2": -1.62, "asymmetry": 0.08, "isotope": "25Mg", "quadrupole_coupling_size_MHz": 7.81, "highest_NQR_line_MHz": 2.34}, "Mg2": {"Vzz_1e21_V_per_m2": 0.77, "asymmetry": 0.22, "isotope": "25Mg", "quadrupole_coupling_size_MHz": 3.72, "highest_NQR_line_MHz": 1.1}, "Mg3": {"Vzz_1e21_V_per_m2": -1.77, "asymmetry": 0.87, "isotope": "25Mg", "quadrupole_coupling_size_MHz": 8.53, "highest_NQR_line_MHz": 2.3}, "Ir": {"Vzz_1e21_V_per_m2": -12.3, "asymmetry": 0.25, "Vzz_axis": "along b", "isotope": "191Ir", "quadrupole_coupling_size_MHz": 244, "highest_NQR_line_MHz": 123}, "In": {"Vzz_1e21_V_per_m2": -5.3, "asymmetry": 0.12, "isotope": "115In", "quadrupole_coupling_size_MHz": 98.9, "highest_NQR_line_MHz": 16.5}}}, "ground_state": {"method": "r²SCAN", "program": "dft", "energy_above_hull_meV_per_atom": 12, "magnetic_order": "none"}, "notes_on_the_results": {"notes": ["At Ir, a coarser mesh of k-points changes the gradient by 10%.", "By Löwdin's projections in the DFT code, Ir's d orbitals hold 8.82 electrons, and dxy + dx²−y² − (dxz + dyz)/2 − dz² is −0.05, with z along the axis of Vzz. These counts move charge from anions to cations, so they compare only between sites with like neighbours, and to about 0.03 electron. A positive imbalance makes Vzz more positive, but uneven p orbitals, which aren't counted, often outweigh it.", "The gradient at Ir is less sure than the known error says.", "At Mg1, Mg2, Mg3 and In, a coarser mesh of k-points may change the gradient by up to a quarter, or by 0.04 × 10²¹ V/m² where it is small.", "Where the asymmetry is near 1, Vzz's sign and axis say little."]}, "run_times": {"this_property": ["r²SCAN single point with electric field gradients (11 atoms, 960 k-points): 28 s on 4 vCPUs (AMD EPYC).", "r²SCAN single point with electric field gradients on a coarser k-mesh as a check (11 atoms, 432 k-points): 48 s on 4 vCPUs (Intel Xeon).", "r²SCAN single point (11 atoms, 432 k-points): 11 s on 16 vCPUs (AMD EPYC).", "Together these used 8.0 vCPU-minutes."]}}